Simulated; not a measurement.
{"series": "on α-cristobalite SiO₂(101) with 4.9 single silanols per nm²: first SiMe₃(NMe₂) binds at O–H and loses NMe₂ as HNMe₂; and in this step the radical R takes a hydrogen from the grafted group's Me", "what_changes": "the radical R", "about": "These values are gathered from the members' own records, and the series may have further members that aren't given here. A pair of members is compared in the methods that have both. The methods disagree on it if two put it in opposite orders, each by more than any stated margin, and it's otherwise too close to tell if one is within that margin. Signs are counted likewise. A percentage is null where the mean size is within the margin. Agreement between methods doesn't show that they're right.", "quantities": [{"quantity": "the barrier from the lowest earlier minimum on the surface to the saddle, in eV", "methods_and_checks": ["Plane-wave PAW DFT on slabs in the DFT code, with no zero-point terms. A learned potential proposed the structures, r²SCAN+rVV10 converged them, and any other method is a single point on those. This sort of step hasn't been checked against measurements. Where 17 of our saddles' energies from the gas were set against experiments, mostly for small molecules on silicon and metals, r²SCAN+rVV10 was off by 0.38 eV on average (70% of their mean size), and too low in 16. On the same structures the error was 0.30 eV (55%) in rev-vdW-DF2, 0.28 eV (51%) in RPBE. RPBE has no dispersion term, so can put a state that dispersion binds, as it does a large adsorbed molecule, far too high. The methods' agreement is therefore also counted without it. A value “on a cluster” is a hybrid's on the slab, corrected to the named method on a cluster that is cut from it, and so isn't independent of that hybrid's."], "members": [{"member": "H", "note": "Its radical was aimed by rule, with no wider search.", "r²SCAN+rVV10": 0.23, "CCSD(T) on a cluster": 0.49, "HSE06-D3(BJ)": 0.37, "RPBE": 0.25, "ωB97M-V": 0.46}, {"member": "NH₂", "note": "Its own record lists a doubt. Its radical was aimed by rule, with no wider search. It takes a hydrogen bond from an OH at the path's start, but not at its top saddle.", "CCSD(T) on a cluster": 0.84, "HSE06-D3(BJ)": 0.69, "rev-vdW-DF2": 0.49, "RPBE": 0.39, "ωB97M-V": 0.82}, {"member": "O", "note": "Its radical was aimed by rule, with no wider search.", "r²SCAN+rVV10": 0.02, "HSE06-D3(BJ)": 0.17, "rev-vdW-DF2": -0.03, "RPBE": 0.05, "ωB97M-V": 0.31}, {"member": "OH", "note": "A path with no barrier was found."}]}, {"quantity": "the largest rise on the whole way from the reactants to the products, any desorption included, in eV", "methods_and_checks": ["Plane-wave PAW DFT on slabs in the DFT code, with no zero-point terms. A learned potential proposed the structures, r²SCAN+rVV10 converged them, and any other method is a single point on those. This sort of step hasn't been checked against measurements. Where 17 of our saddles' energies from the gas were set against experiments, mostly for small molecules on silicon and metals, r²SCAN+rVV10 was off by 0.38 eV on average (70% of their mean size), and too low in 16. On the same structures the error was 0.30 eV (55%) in rev-vdW-DF2, 0.28 eV (51%) in RPBE. RPBE has no dispersion term, so can put a state that dispersion binds, as it does a large adsorbed molecule, far too high. The methods' agreement is therefore also counted without it. A value “on a cluster” is a hybrid's on the slab, corrected to the named method on a cluster that is cut from it, and so isn't independent of that hybrid's."], "members": [{"member": "H", "note": "Its radical was aimed by rule, with no wider search.", "r²SCAN+rVV10": 0.23, "CCSD(T) on a cluster": 0.5, "HSE06-D3(BJ)": 0.37, "RPBE": 0.29, "ωB97M-V": 0.5}, {"member": "NH₂", "note": "Its own record lists a doubt. Its radical was aimed by rule, with no wider search. It takes a hydrogen bond from an OH at the path's start, but not at its top saddle.", "CCSD(T) on a cluster": 0.84, "HSE06-D3(BJ)": 0.69, "rev-vdW-DF2": 0.49, "RPBE": 0.39, "ωB97M-V": 0.82}, {"member": "O", "note": "Its radical was aimed by rule, with no wider search. The program warned of one of its states in rev-vdW-DF2.", "r²SCAN+rVV10": 0.17, "HSE06-D3(BJ)": 0.17, "rev-vdW-DF2": 0.18, "RPBE": 0.05, "ωB97M-V": 0.33}, {"member": "OH", "note": "No saddle was found. Its radical was aimed by rule, with no wider search.", "r²SCAN+rVV10": 0.12, "CCSD(T) on a cluster": 0.1, "HSE06-D3(BJ)": 0.11, "rev-vdW-DF2": 0.11, "RPBE": 0.0, "ωB97M-V": 0.11}]}, {"quantity": "the saddle's energy from the gas, in eV", "methods_and_checks": ["Plane-wave PAW DFT on slabs in the DFT code, with no zero-point terms. A learned potential proposed the structures, r²SCAN+rVV10 converged them, and any other method is a single point on those. This sort of step hasn't been checked against measurements. Where 17 of our saddles' energies from the gas were set against experiments, mostly for small molecules on silicon and metals, r²SCAN+rVV10 was off by 0.38 eV on average (70% of their mean size), and too low in 16. On the same structures the error was 0.30 eV (55%) in rev-vdW-DF2, 0.28 eV (51%) in RPBE. RPBE has no dispersion term, so can put a state that dispersion binds, as it does a large adsorbed molecule, far too high. The methods' agreement is therefore also counted without it. A value “on a cluster” is a hybrid's on the slab, corrected to the named method on a cluster that is cut from it, and so isn't independent of that hybrid's."], "members": [{"member": "H", "note": "Its radical was aimed by rule, with no wider search.", "r²SCAN+rVV10": 0.19, "CCSD(T) on a cluster": 0.5, "HSE06-D3(BJ)": 0.36, "rev-vdW-DF2": 0.13, "RPBE": 0.29, "ωB97M-V": 0.5}, {"member": "NH₂", "note": "Its own record lists a doubt. Its radical was aimed by rule, with no wider search. It takes a hydrogen bond from an OH at the path's start, but not at its top saddle.", "CCSD(T) on a cluster": 0.42, "HSE06-D3(BJ)": 0.23, "rev-vdW-DF2": 0.03, "RPBE": 0.25, "ωB97M-V": 0.4}, {"member": "O", "note": "Its radical was aimed by rule, with no wider search.", "r²SCAN+rVV10": -0.02, "HSE06-D3(BJ)": 0.17, "rev-vdW-DF2": -0.14, "RPBE": 0.03, "ωB97M-V": 0.33}, {"member": "OH", "note": "A path with no barrier was found."}]}, {"quantity": "the adsorption energy, in eV", "methods_and_checks": ["Plane-wave PAW DFT on slabs in the DFT code, with no zero-point terms. A learned potential proposed the structures, r²SCAN+rVV10 converged them, and any other method is a single point on those. This sort of step hasn't been checked against measurements. Where 17 of our saddles' energies from the gas were set against experiments, mostly for small molecules on silicon and metals, r²SCAN+rVV10 was off by 0.38 eV on average (70% of their mean size), and too low in 16. On the same structures the error was 0.30 eV (55%) in rev-vdW-DF2, 0.28 eV (51%) in RPBE. RPBE has no dispersion term, so can put a state that dispersion binds, as it does a large adsorbed molecule, far too high. The methods' agreement is therefore also counted without it. A value “on a cluster” is a hybrid's on the slab, corrected to the named method on a cluster that is cut from it, and so isn't independent of that hybrid's."], "members": [{"member": "H", "note": "Its radical was aimed by rule, with no wider search.", "r²SCAN+rVV10": -0.04, "CCSD(T) on a cluster": 0.01, "HSE06-D3(BJ)": -0.01, "rev-vdW-DF2": -0.04, "RPBE": 0.05, "ωB97M-V": 0.04}, {"member": "NH₂", "note": "Its own record lists a doubt. Its radical was aimed by rule, with no wider search. It takes a hydrogen bond from an OH at the path's start, but not at its top saddle.", "r²SCAN+rVV10": -0.5, "CCSD(T) on a cluster": -0.42, "HSE06-D3(BJ)": -0.46, "rev-vdW-DF2": -0.47, "RPBE": -0.14, "ωB97M-V": -0.42}, {"member": "O", "note": "Its radical was aimed by rule, with no wider search.", "r²SCAN+rVV10": -0.04, "HSE06-D3(BJ)": -0.01, "rev-vdW-DF2": -0.11, "RPBE": -0.02, "ωB97M-V": 0.02}], "agreement": {"margin": 0.03, "all methods but CCSD(T) on a cluster and RPBE": {"on_each_member's_sign": {"agree": 1, "disagree": 1, "too_close_to_tell": 1}, "on_each_pair's_order": {"agree": 2, "disagree": 0, "too_close_to_tell": 1}}, "all methods": {"on_each_member's_sign": {"agree": 1, "disagree": 1, "too_close_to_tell": 1}, "on_each_pair's_order": {"agree": 2, "disagree": 0, "too_close_to_tell": 1}}, "HSE06-D3(BJ) against r²SCAN+rVV10": {"on_each_member's_sign": {"agree": 1, "disagree": 0, "too_close_to_tell": 2}, "on_each_pair's_order": {"agree": 2, "disagree": 0, "too_close_to_tell": 1}, "mean_difference": 0.0333, "mean_absolute_difference_as_percent_of_the_mean_size": 17.2, "mean_absolute_difference_in_changes_between_members_as_percent_of_their_mean_size": 2.2}, "rev-vdW-DF2 against r²SCAN+rVV10": {"on_each_member's_sign": {"agree": 3, "disagree": 0}, "on_each_pair's_order": {"agree": 2, "disagree": 0, "too_close_to_tell": 1}, "mean_difference": -0.0133, "mean_absolute_difference_as_percent_of_the_mean_size": 17.2, "mean_absolute_difference_in_changes_between_members_as_percent_of_their_mean_size": 21.7}, "ωB97M-V against r²SCAN+rVV10": {"on_each_member's_sign": {"agree": 1, "disagree": 1, "too_close_to_tell": 1}, "on_each_pair's_order": {"agree": 2, "disagree": 0, "too_close_to_tell": 1}, "mean_difference": 0.0733, "mean_absolute_difference_as_percent_of_the_mean_size": 37.9, "mean_absolute_difference_in_changes_between_members_as_percent_of_their_mean_size": 4.3}, "RPBE against r²SCAN+rVV10": {"on_each_member's_sign": {"agree": 1, "disagree": 1, "too_close_to_tell": 1}, "on_each_pair's_order": {"agree": 2, "disagree": 0, "too_close_to_tell": 1}, "mean_difference": 0.157, "mean_absolute_difference_as_percent_of_the_mean_size": 81.0, "mean_absolute_difference_in_changes_between_members_as_percent_of_their_mean_size": 73.9}, "CCSD(T) on a cluster against r²SCAN+rVV10": {"on_each_member's_sign": {"agree": 1, "disagree": 0, "too_close_to_tell": 1}, "on_each_pair's_order": {"agree": 1, "disagree": 0}, "mean_difference": 0.065, "mean_absolute_difference_as_percent_of_the_mean_size": 24.1, "mean_absolute_difference_in_changes_between_members_as_percent_of_their_mean_size": 6.5}}}, {"quantity": "the reaction energy, in eV", "methods_and_checks": ["Plane-wave PAW DFT on slabs in the DFT code, with no zero-point terms. A learned potential proposed the structures, r²SCAN+rVV10 converged them, and any other method is a single point on those. This sort of step hasn't been checked against measurements. Where 17 of our saddles' energies from the gas were set against experiments, mostly for small molecules on silicon and metals, r²SCAN+rVV10 was off by 0.38 eV on average (70% of their mean size), and too low in 16. On the same structures the error was 0.30 eV (55%) in rev-vdW-DF2, 0.28 eV (51%) in RPBE. RPBE has no dispersion term, so can put a state that dispersion binds, as it does a large adsorbed molecule, far too high. The methods' agreement is therefore also counted without it. A value “on a cluster” is a hybrid's on the slab, corrected to the named method on a cluster that is cut from it, and so isn't independent of that hybrid's."], "members": [{"member": "H", "note": "Its radical was aimed by rule, with no wider search.", "r²SCAN+rVV10": -0.21, "CCSD(T) on a cluster": -0.1, "HSE06-D3(BJ)": -0.01, "rev-vdW-DF2": -0.23, "RPBE": -0.18, "ωB97M-V": -0.04}, {"member": "NH₂", "note": "Its own record lists a doubt. Its radical was aimed by rule, with no wider search. It takes a hydrogen bond from an OH at the path's start, but not at its top saddle.", "r²SCAN+rVV10": -0.36, "CCSD(T) on a cluster": -0.32, "HSE06-D3(BJ)": -0.34, "rev-vdW-DF2": -0.4, "RPBE": -0.36, "ωB97M-V": -0.33}, {"member": "O", "note": "Its radical was aimed by rule, with no wider search.", "r²SCAN+rVV10": -0.26, "HSE06-D3(BJ)": -0.07, "rev-vdW-DF2": -0.22, "RPBE": -0.22, "ωB97M-V": 0.0}, {"member": "OH", "note": "Its radical was aimed by rule, with no wider search.", "r²SCAN+rVV10": -0.82, "CCSD(T) on a cluster": -0.78, "HSE06-D3(BJ)": -0.75, "rev-vdW-DF2": -0.89, "RPBE": -0.82, "ωB97M-V": -0.73}], "agreement": {"margin": 0.03, "all methods but CCSD(T) on a cluster and RPBE": {"on_each_member's_sign": {"agree": 2, "disagree": 0, "too_close_to_tell": 2}, "on_each_pair's_order": {"agree": 5, "disagree": 1}}, "all methods": {"on_each_member's_sign": {"agree": 2, "disagree": 0, "too_close_to_tell": 2}, "on_each_pair's_order": {"agree": 5, "disagree": 1}}, "HSE06-D3(BJ) against r²SCAN+rVV10": {"on_each_member's_sign": {"agree": 3, "disagree": 0, "too_close_to_tell": 1}, "on_each_pair's_order": {"agree": 6, "disagree": 0}, "mean_difference": 0.12, "mean_absolute_difference_as_percent_of_the_mean_size": 29.1, "mean_absolute_difference_in_changes_between_members_as_percent_of_their_mean_size": 34.2}, "rev-vdW-DF2 against r²SCAN+rVV10": {"on_each_member's_sign": {"agree": 4, "disagree": 0}, "on_each_pair's_order": {"agree": 5, "disagree": 0, "too_close_to_tell": 1}, "mean_difference": -0.0225, "mean_absolute_difference_as_percent_of_the_mean_size": 10.3, "mean_absolute_difference_in_changes_between_members_as_percent_of_their_mean_size": 18.1}, "ωB97M-V against r²SCAN+rVV10": {"on_each_member's_sign": {"agree": 3, "disagree": 0, "too_close_to_tell": 1}, "on_each_pair's_order": {"agree": 5, "disagree": 1}, "mean_difference": 0.137, "mean_absolute_difference_as_percent_of_the_mean_size": 33.3, "mean_absolute_difference_in_changes_between_members_as_percent_of_their_mean_size": 39.9}, "RPBE against r²SCAN+rVV10": {"on_each_member's_sign": {"agree": 4, "disagree": 0}, "on_each_pair's_order": {"agree": 6, "disagree": 0}, "mean_difference": 0.0175, "mean_absolute_difference_as_percent_of_the_mean_size": 4.2, "mean_absolute_difference_in_changes_between_members_as_percent_of_their_mean_size": 7.8}, "CCSD(T) on a cluster against r²SCAN+rVV10": {"on_each_member's_sign": {"agree": 3, "disagree": 0}, "on_each_pair's_order": {"agree": 3, "disagree": 0}, "mean_difference": 0.0633, "mean_absolute_difference_as_percent_of_the_mean_size": 13.7, "mean_absolute_difference_in_changes_between_members_as_percent_of_their_mean_size": 11.5}}}]}